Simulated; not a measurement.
{"formula": "La2Co2Sn", "space_group": "C2/c", "property": "magnetocrystalline anisotropy and orbital moments", "method": {"name": "r²SCAN with spin–orbit coupling, in the projected form, by second variation, summed by tetrahedra, without the spins' canting", "program": "dft", "known_error": "On 20 ferromagnetic metals in our tests, given their measured structures and orders, it had the measured easy direction for 16 and the anisotropy constant within a factor of two for 10, but another order can reverse its sign. r²SCAN has no unique form for spins that can tilt. On 60 random magnets with small cells, in the DFT code but with smearing, older PAW data and coarser k-meshes, the spin–orbit part in its multicollinear form, which we trust less, differed from the projected form's by a median of 21%, and had the other sign for 6."}, "notes": ["The anisotropy is for 0 K, and includes the dipolar energy. We haven't tested the orbital moments against measurements.", "The remaining notes are on the crystal's structure and ground state.", "r²SCAN puts the magnetic metals Cr, Fe and Co too low in energy beside many of their compounds, so one that has been made can seem unstable, most of all where that element is among its competing phases.", "r²SCAN can give a metal moments that are too large, or that the real one lacks, and can choose the wrong order."], "structure": {"cell": {"a": 10.053, "b": 5.863, "c": 8.036, "beta": 103.56}, "sites": [["La", "8f", 0.1493, 0.1354, 0.15], ["Co", "8f", 0.1553, 0.3489, 0.4983], ["Sn", "4e", 0, 0.631, 0.25]], "relaxed_in": "r²SCAN", "starting_structure": "a guess, made by putting other elements into a known structure and scaling its cell"}, "values": {"anisotropy_constant_MJ_per_m3": 0.4, "anisotropy_energy_meV_per_magnetic_atom": 0.14, "easy_axis": "[1 0 0.59]", "hard_axis": "[−0.21 0 1]", "direction_is_clear_of_the_k_point_error": true, "orbital_moments_μB": {"spins along [1 0 0.59]": {"La": -0.009, "Co": 0.098}, "spins along b": {"La": -0.001, "Co": 0.091}}}, "ground_state": {"method": "r²SCAN", "program": "dft", "energy_above_hull_meV_per_atom": 169, "magnetic_order": "antiferromagnetic"}, "notes_on_the_results": {"notes": ["In the calculated order, spins are parallel out to 3.60 Å, and opposed in all of the Co–Co pairs at 4.39 Å and in all at 4.45 Å. The real crystal's pattern can be another.", "Spin–orbit coupling is added to the collinear state by second variation. In r²SCAN the spin moments within atomic spheres are La ±0.08, Co ±1.61 μB.", "The easiest direction is [1 0 0.59]. Spins along b cost 0.143 meV per magnetic atom more, and along [−0.21 0 1], the hardest, 0.384. The barrier between the first two is K = 0.398 MJ/m³, to within about 0.094 from the k-points and how they are summed.", "In meV per magnetic atom, the energy along b less that along [1 0 0.59] is made of +0.069 from spin–orbit coupling in second variation with smearing, +0.068 from removing the smearing and +0.006 from the dipolar fields between the atoms (without a sample's shape). Half the change in each element's spin–orbit energy is La −0.079, Co +0.064, Sn +0.082. That splits what two elements cause together equally between them, and would add up to the first part if second order were exact. The shares leave out what removing the smearing adds, so they are at best a rough guide to which element causes the anisotropy.", "Orbital moments are means over a site's atoms, projected on orthogonalised (Löwdin) atomic orbitals, in second variation, and positive where parallel to the atom's spin.", "The dipolar part is summed over the spin density of the run without spin–orbit coupling. It leaves out each atom's field on itself, taking an atom to be all the points that lie nearest to it. With touching spheres as the atoms, it would be +0.008 meV per magnetic atom, in place of +0.006.", "In its projected form, r²SCAN sees the spin density only along the direction that is being tested, so a tilt of the spins away from that direction has no exchange field. Symmetry lets the spins cant when they lie along some of these directions. The projected form leaves out the energy of that canting, which can exceed the whole anisotropy, and reverse its sign.", "The finest k-mesh has 5,184 points. The directions' energies are summed on it by tetrahedra, which have no smearing but converge more slowly with the k-mesh. The density, the spin and orbital moments and the elements' shares have a Gaussian smearing of 0.1 eV. The PAW data and the cutoff, of 561 eV, are the defaults of the DFT code."]}, "run_times": {"this_property": ["r²SCAN single point (10 atoms, 192 k-points, spin-polarised): 66 s on 8 vCPUs (Intel Xeon).", "NumPy and SciPy, dipolar sum over the spin density: 6 s on 8 vCPUs (Intel Xeon).", "r²SCAN single point with force-theorem magnetic anisotropy, continued from the converged state, 2 runs (10 atoms, 192 k-points, spin-polarised): 8.9 min (1,536-point k-mesh for the non-self-consistent bands) and 33 min (5,184-point k-mesh for the non-self-consistent bands) on 8 vCPUs (Intel Xeon).", "Together these used 5.7 vCPU-hours."]}}